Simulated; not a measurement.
{"guest": "Al", "face": "C54-TiSi₂(111)", "about": "Al in place of Ti, from the face inwards. That bears on whether it gathers at the face of a growing film of TiSi2, or is buried in it. The face was cut from the crystal with a = 4.81, b = 8.27, c = 8.54 Å, with Si outermost.", "method": "Plane-wave PAW DFT in VASP 6.6.1, with its usual datasets at 450 eV. rev-vdW-DF2 made the structures, from the proposals of the learned potential PET-MAD. RPBE, BEEF-vdW and r²SCAN+rVV10 are single points on those, with all lengths scaled to each one's own lattice. The face is an ideal one, in a small cell with no other defect, and energies are electronic unless they say otherwise. The slab is Ti18Si36, 10.6 Å thick with its lowest 15 atoms held, in a cell of 0.68 nm² by 24.4 Å. Its k-mesh is 3×2 shifted for structures and 5×4 shifted for energies, which are extrapolated from a Gaussian smearing of 0.2 eV, and have a dipole correction. The slab's runs have no spin, and each state was tested for a magnet from one start in rev-vdW-DF2. As the clean slab relaxed, an atom moved by 1.07 Å from the ideal cut. Against rev-vdW-DF2's, lengths are +0.7% in RPBE, -0.1% in BEEF-vdW, -0.4% in r²SCAN+rVV10. The guest is counted from solid Al, and the atom that it replaces from solid Ti, which needn't be in equilibrium with this compound.", "search": "One Ti atom was replaced in each of 3 of its planes. At each site, PET-MAD relaxed 32 starts up to 1.5 Å off the site, and DFT the lowest one or two that stayed within 2.4 Å of it and left the other atoms on theirs. Any structure in which whole planes of the film had slid was set aside, even if lower, since these values are for the unfaulted film. The guest may be lower between the atoms, on top of the face, or where a neighbour has filled the site, none of which is sought here, and nor is any barrier.", "known_errors": ["Our check against measurements, mostly quoted ones, had only lone atoms in pure metals, with no halogen and only two on a lattice site. It added the interstitials' zero-point energies. For the deepest H's energy against the enthalpy of solution in the bulk, in 14 cases (H), rev-vdW-DF2 was off by a mean 0.11 eV (24% of their mean size), and by 21% in the changes between them, which met our mark. The first figure is 42% in RPBE, 52% in BEEF-vdW and 23% in r²SCAN+rVV10. For the face's state against the deepest, beside the enthalpy of segregation, in 15 cases (C, S, Si and H), rev-vdW-DF2 was off by a mean 0.29 eV (23% of their mean size), and by 56% in the changes between them, which missed our mark. The first figure is 25% in RPBE, 25% in BEEF-vdW and 30% in r²SCAN+rVV10. Those on a lattice site were off by 0.70 eV (50%) and 0.75 eV (79%), against measurements that we had marked beforehand as weak.", "In random samples, the differences between a case's states and tops moved by a mean 0.01 eV (1% of their mean size) and at most 0.10 eV, in 174 cases, with two more k-points each way in rev-vdW-DF2. Lone atoms' formation energies then moved by a mean 0.01 eV (1% of their mean size) and at most 0.14 eV, in 171 cases. The Bader charges' grid wasn't tested.", "Our DFT code, a second code with its own datasets, differed on the energies between states and tops by a mean 0.02 eV (1% of their mean size) and at most 0.14 eV, in 122 cases, and in r²SCAN+rVV10 by a mean 0.02 eV (1% of their mean size) and at most 0.15 eV, in 122 cases. It didn't repeat the formation energies.", "On lattice sites, a larger slab moved those differences in rev-vdW-DF2 by a mean 0.11 eV (13% of their mean size) and at most 0.53 eV, in 18 cases, and the formation energies by a mean 0.09 eV (5% of their mean size) and at most 0.59 eV, in 20 cases.", "Between the atoms, a larger slab moved those differences in rev-vdW-DF2 by a mean 0.08 eV (4% of their mean size) and at most 0.37 eV, in 9 cases, and the formation energies by a mean 0.05 eV (4% of their mean size) and at most 0.20 eV, in 9 cases.", "With three times the starts, on the same potential, 1 of 119 states and 1 of 15 tops were new or over 0.05 eV lower."], "sites": [{"site_under_the_outermost_atoms_Å": 1.0, "the_guest_lies": "in the site", "formation_energy_eV": {"rev-vdW-DF2": 1.83, "RPBE": 1.8, "BEEF-vdW": 1.85, "r²SCAN+rVV10": 1.99, "range": "0.19 eV, 10% of their mean size", "signs": "agree"}, "energy_over_that_at_4.7_Å_eV": {"rev-vdW-DF2": -1.12, "RPBE": -1.05, "BEEF-vdW": -1.08, "r²SCAN+rVV10": -1.13, "range": "0.08 eV, 7% of their mean size", "signs": "agree"}, "in_rev-vdW-DF2": {"move_off_the_site_Å": 0.25, "height_over_the_clean_face's_outermost_atoms_Å": -0.96, "nearest_neighbours_Å": {"Si": [2.52, 2.54, 2.56, 2.68, 2.68, 2.69, 2.84, 3.06], "Ti": [2.93]}, "bader_charge_e": 1.59, "largest_move_of_a_film_atom_Å": 0.35, "it_and_its_neighbours_Å": "Al 0.00 0.00 -0.96; Si -1.72 -1.83 -0.71; Si 2.24 1.10 -0.45; Si -1.73 1.65 -0.05; Si 2.20 -1.19 -0.01; Si -1.09 -1.16 -3.12; Si 0.55 0.82 -3.47; Si 2.08 -1.28 -2.41; Ti 0.57 2.76 -1.76; Si -1.86 1.96 -2.41"}}, {"site_under_the_outermost_atoms_Å": 1.8, "the_guest_lies": "in the site", "formation_energy_eV": {"rev-vdW-DF2": 2.43, "RPBE": 2.43, "BEEF-vdW": 2.52, "r²SCAN+rVV10": 2.71, "range": "0.28 eV, 11% of their mean size", "signs": "agree"}, "energy_over_that_at_4.7_Å_eV": {"rev-vdW-DF2": -0.53, "RPBE": -0.42, "BEEF-vdW": -0.41, "r²SCAN+rVV10": -0.41, "range": "0.12 eV, 27% of their mean size", "signs": "agree"}, "in_rev-vdW-DF2": {"move_off_the_site_Å": 0.66, "height_over_the_clean_face's_outermost_atoms_Å": -1.11, "nearest_neighbours_Å": {"Si": [2.59, 2.64, 2.7, 2.8, 2.86, 2.98, 3.08], "Ti": [2.95, 3.02]}, "bader_charge_e": 1.34, "largest_move_of_a_film_atom_Å": 0.35, "it_and_its_neighbours_Å": "Al 0.00 0.00 -1.11; Si 1.61 -1.94 -0.54; Si -2.28 1.15 -0.43; Si 1.54 1.84 -2.34; Si 1.75 1.84 0.06; Si -2.31 -1.10 -2.37; Ti -0.57 2.88 -0.95; Si -2.43 -1.28 0.02; Ti -0.75 -2.92 -0.98; Si -0.08 -2.06 -3.40"}}, {"site_under_the_outermost_atoms_Å": 4.7, "the_guest_lies": "in the site", "formation_energy_eV": {"rev-vdW-DF2": 2.96, "RPBE": 2.85, "BEEF-vdW": 2.93, "r²SCAN+rVV10": 3.13, "range": "0.28 eV, 9% of their mean size", "signs": "agree"}, "in_rev-vdW-DF2": {"move_off_the_site_Å": 0.12, "height_over_the_clean_face's_outermost_atoms_Å": -4.8, "nearest_neighbours_Å": {"Si": [2.54, 2.62, 2.63, 2.66, 2.77, 2.78, 2.8, 2.81, 2.86, 3.01], "Ti": [3.09]}, "bader_charge_e": 1.55, "largest_move_of_a_film_atom_Å": 0.13, "it_and_its_neighbours_Å": "Al 0.00 0.00 -4.80; Si -0.81 -1.05 -6.97; Si 2.42 0.89 -4.33; Si -1.49 -2.11 -4.33; Si 0.14 2.04 -3.10; Si -0.63 -0.95 -2.28; Si 0.89 0.93 -7.27; Si -1.53 2.01 -6.01; Si -2.21 1.01 -3.38; Si 2.36 -1.10 -5.99; Si 1.66 -2.05 -3.34; Ti 0.88 2.85 -5.58"}}], "run_times": ["rev-vdW-DF2 single points on a crystal at several volumes in VASP, 3 runs (1 to 6 atoms): 364 to 784 s each on 16 vCPUs (AMD EPYC).", "RPBE single points on a crystal at several volumes in VASP, 3 runs (1 to 6 atoms): 19 to 281 s each on 16 vCPUs (AMD EPYC).", "BEEF-vdW single points on a crystal at several volumes in VASP, 3 runs (1 to 6 atoms): 347 to 917 s each on 16 vCPUs (AMD EPYC).", "r²SCAN+rVV10 single points on a crystal at several volumes in VASP, 3 runs (1 to 6 atoms): 100 to 1,004 s each on 16 vCPUs (AMD EPYC).", "a search with the learned potential PET-MAD, 4 runs (54 atoms): 37 to 59 s each on 16 vCPUs (AMD EPYC, Intel Xeon).", "rev-vdW-DF2 relaxation of a slab in VASP, with the learned potential PET-MAD choosing the steps, 5 runs (54 atoms): 419 to 732 s each on 16 vCPUs (AMD EPYC, Intel Xeon).", "rev-vdW-DF2 single point on a slab in VASP, with Bader's charges by critic2, 4 runs (54 atoms): 589 to 967 s each on 16 vCPUs (AMD EPYC, Intel Xeon).", "RPBE, BEEF-vdW and r²SCAN+rVV10 single points on a slab in VASP, 4 runs (54 atoms): 1,650 to 2,554 s each on 16 vCPUs (AMD EPYC).", "rev-vdW-DF2 test for spin in VASP, 4 runs (54 atoms): 673 to 3,644 s each on 16 vCPUs (AMD EPYC)."]}